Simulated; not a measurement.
{"formula": "Ba2CuTeO6", "space_group": "C2/m", "property": "refractive index and optical absorption", "method": {"name": "r²SCAN by independent particles, moved to HSE06's gap, without excitons, local fields, phonons or spin–orbit coupling", "program": "dft", "known_error": "We have no test on magnets, and in our tests on 54 other crystals with direct gaps over 1.2 eV, it missed the refractive index measured below the gap by 3% on average."}, "notes": ["The onsets share the error of HSE06's gap. In our tests on nine magnetic oxides of copper, HSE06's gap was always wider than the measured one, by 1.4 eV on average.", "The remaining notes are on the crystal's structure and ground state.", "r²SCAN can choose the wrong magnetic order, or give one to a crystal that really has none."], "caution": "Some of these results are doubtful; see the notes after them.", "structure": {"cell": {"a": 10.268, "b": 5.73, "c": 10.152, "beta": 107.94}, "sites": [["Ba", "4i", 0.1287, 0, 0.3776], ["Ba", "4i", 0.2847, 0, 0.8532], ["Cu", "4i", 0.4058, 0, 0.2155], ["Te", "2a", 0, 0, 0], ["Te", "2d", 0, 0.5, 0.5], ["O", "4i", 0.1797, 0, 0.1305], ["O", "4i", 0.3632, 0, 0.5939], ["O", "8j", 0.0576, 0.2412, 0.8944], ["O", "8j", 0.1026, 0.2718, 0.6329]], "relaxed_in": "r²SCAN", "starting_structure": "a calculated one from the Open Quantum Materials Database"}, "values": {"refractive_index_at_long_wavelengths": 1.95, "electronic_permittivity": 3.81, "refractive_index_at_589_nm": 2.0, "refractive_index_at_589_nm_by_polarisation": {"nearly perpendicular to the bc plane": 1.96, "at 15° from b": 2.01, "at 16° from c": 2.03}, "birefringence_at_long_wavelengths": 0.062, "birefringence_at_589_nm": 0.074, "abbe_number": 24, "onset_of_direct_absorption_at_1_per_μm_eV": 3.47, "onset_above_band_gap_eV": 0.09, "onset_of_direct_absorption_at_10_per_μm_eV": 4.02, "direct_absorption_at_589_nm_per_μm": 0, "efficiency_of_an_ideal_solar_cell_0.5_μm_thick_by_direct_absorption_percent": 1.3}, "ground_state": {"method": "r²SCAN", "program": "dft", "energy_above_hull_meV_per_atom": 0, "magnetic_order": "antiferromagnetic"}, "notes_on_the_results": {"notes": ["Every transition is moved up by 2.32 eV, which makes the least direct gap 3.47 eV, as in HSE06. The band gap in HSE06 is 3.38 eV, and without phonons nothing is absorbed between the two.", "The transition across r²SCAN's least direct gap is weak: its Kane energy 2|p|²/m is 0.02 eV, as a mean over polarisations. No transition at that point up to 3.0 eV higher has a mean Kane energy of 1 eV.", "The polarisations' onsets lie close together: their spread, from where one reaches 1 per μm to where all do, is 0.03 eV.", "Up to 10 eV, the mean ε₂, smoothed, has peaks of 0.82 at 3.7 eV, 2.2 at 4.2 eV, 1.3 at 5.6 eV and 2.2 at 6.9 eV.", "The shift exceeds the gap that it corrects, so the strength of the absorption near the edge is uncertain. Where that absorption is strong, the index is uncertain too, even at long wavelengths. In a magnet one shift for all transitions is crude, and those within an ion's own shell, which colour many such crystals, are missing. If p, d or f levels of Te form a band edge, spin–orbit coupling mixes them, which can brighten a weak or forbidden transition, though not one that parity forbids.", "The remaining notes are on the crystal's structure and ground state.", "Without a U, the gap in r²SCAN of a compound with moments on an open d shell can be several times too narrow."]}, "run_times": {"this_property": ["HSE06 single point with band energies (40 atoms, 12 k-points, bands at 2 k-points, spin-polarised): 5.1 min on 32 vCPUs (AMD EPYC).", "r²SCAN single point with independent-particle optics, 2 runs (40 atoms, 96 k-points, spin-polarised): 2.3 min (1 k-point for the optics, 92 empty bands) and 64 min (161 empty bands) on 16 vCPUs (AMD EPYC).", "Together these used 21 vCPU-hours."]}}